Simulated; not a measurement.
{"formula": "Cs4PbO3", "space_group": "P2_1", "property": "refractive index and optical absorption", "method": {"name": "r²SCAN+rVV10 by independent particles, moved to HSE06's gap, without excitons, local fields, phonons or spin–orbit coupling", "program": "dft", "known_error": "In our tests on 54 crystals with direct gaps over 1.2 eV, it missed the refractive index measured below the gap by 3% on average, while Abbe numbers were about a quarter too high, and absorption near the edge was often only half the measured."}, "notes": ["If p, d or f levels of Pb form a band edge, spin–orbit coupling mixes them, which can brighten a weak or forbidden transition, though not one that parity forbids, and can shrink the spread between polarisations.", "The onsets share the error of HSE06's gap. In our tests on 150 semiconductors to which it gave 1 to 4 eV, HSE06 missed the measured gap by 0.3 eV on average, and was up to about 1 eV too narrow in ionic ones.", "Coordinates of k are in the reciprocal axes of the conventional cell.", "The remaining notes are on the crystal's structure and ground state.", "A real form can lie above another if it is made at high pressure or temperature. DFT can also misrank two forms, as r²SCAN puts rutile above anatase, and hcp Co above bcc.", "The gap in r²SCAN+rVV10 is typically 20 to 30% too narrow, by our tests."], "caution": "The crystal's structure or ground state is in some doubt; see the notes after the results.", "structure": {"cell": {"a": 11.53, "b": 7.187, "c": 11.812, "beta": 111.19}, "sites": [["Cs", "2a", 0.0377, -0.0214, 0.4272], ["Cs", "2a", 0.0085, 0.2105, 0.9087], ["Cs", "2a", 0.1613, 0.5, 0.396], ["Cs", "2a", 0.1887, 0.822, 0.8232], ["Cs", "2a", 0.3292, 0.5731, 0.1504], ["Cs", "2a", 0.364, 0.8721, 0.6179], ["Cs", "2a", 0.4543, 0.0783, 0.0822], ["Cs", "2a", 0.4725, 0.3713, 0.5994], ["Pb", "2a", 0.2124, 0.0764, 0.226], ["Pb", "2a", 0.2532, 0.3162, 0.7843], ["O", "2a", 0.1025, 0.1334, 0.67], ["O", "2a", 0.2081, 0.9503, 0.0564], ["O", "2a", 0.2501, 0.5318, 0.6543], ["O", "2a", 0.2483, 0.8206, 0.3301], ["O", "2a", 0.3932, 0.2072, 0.2946], ["O", "2a", 0.4212, 0.1654, 0.8018]], "relaxed_in": "r²SCAN+rVV10", "starting_structure": "a measured one from the Crystallography Open Database"}, "values": {"refractive_index_at_long_wavelengths": 1.99, "electronic_permittivity": 3.94, "refractive_index_at_589_nm": 2.09, "refractive_index_at_589_nm_by_polarisation": {"at 10° from c": 2.06, "along b": 2.1, "at 11° from a": 2.13}, "birefringence_at_long_wavelengths": 0.043, "birefringence_at_589_nm": 0.068, "abbe_number": 9.7, "onset_of_direct_absorption_at_1_per_μm_eV": 2.91, "onset_above_band_gap_eV": 0.04, "onset_of_direct_absorption_at_10_per_μm_eV": 3.46, "direct_absorption_at_589_nm_per_μm": 0, "efficiency_of_an_ideal_solar_cell_0.5_μm_thick_by_direct_absorption_percent": 5.6}, "ground_state": {"method": "r²SCAN+rVV10", "program": "dft", "energy_above_hull_meV_per_atom": 26, "magnetic_order": "none"}, "notes_on_the_results": {"notes": ["Every transition is moved up by 0.60 eV, which makes the least direct gap 2.90 eV, as in HSE06. The band gap in HSE06 is 2.87 eV, and without phonons nothing is absorbed between the two.", "The transition across r²SCAN+rVV10's least direct gap, at a point near k = (0.5, 0.25, 0), is weak: its Kane energy 2|p|²/m is 0.02 eV, as a mean over polarisations. The first transition at that point whose mean Kane energy is 1 eV or more lies 1.50 eV higher.", "Some polarisation reaches 1 per μm at 2.90 eV, and at 3.04 eV all of them do, a spread of 0.14 eV. The first polarisation lies at 11° from a and the last at 31° from c, 89° apart.", "Up to 10 eV, the mean ε₂, smoothed by 0.1 eV, has a peak of 3.5 at 6.1 eV.", "Sunlight (AM1.5G) offers 2.6 mA/cm² above the band gap of 2.87 eV, of which a film 500 nm thick on a mirror, with no reflection at its front, absorbs 2.4. With only the radiative loss of a perfect absorber with that gap, a film's efficiency would be 5.6%.", "The remaining notes are on the crystal's structure and ground state.", "The crystal's relaxation moved far from the starting structure.", "The crystal lies 26 meV per atom above another structure of this formula, one built by analogy with a form of Cs₄SnO₃, in space group P-1."]}, "run_times": {"this_property": ["HSE06 single point with band energies (32 atoms, 12 k-points, bands at 8 k-points): 80 s on 32 vCPUs (AMD EPYC).", "r²SCAN+rVV10 single point with independent-particle optics (32 atoms, 24 k-points, 12-point k-mesh for the optics, 297 bands, k·p interpolation between the k-points): 72 s on 16 vCPUs (AMD EPYC).", "r²SCAN+rVV10 single point with independent-particle optics (32 atoms, 24 k-points, 1 k-point for the optics, 59 empty bands): 63 s on 16 vCPUs (AMD EPYC).", "Together these used 79 vCPU-minutes."]}}